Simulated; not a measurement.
{"formula": "TaAu3Zn2", "space_group": "P4/mmm", "property": "electric field gradients and quadrupole couplings", "method": {"name": "r²SCAN", "program": "dft", "known_error": "These runs use's own PAW data, which differ from the ground state's."}, "notes": ["The gradients are for atoms at rest. Vzz is the tensor's principal value of largest size. A coupling is the size of eQVzz/h, for the isotope's tabulated quadrupole moment Q (Stone, IAEA, INDC(NDS)-0833, 2021). A site's number counts its element's sites in the structure's order.", "Spin–orbit coupling is left out, which can move the gradients at and beside Ta and Au. In our tests it moved some heavy elements' by next to nothing, and Bi's in Bi₂Se₃ by over half."], "caution": "Some of these results are doubtful; see the notes after them.", "structure": {"cell": {"a": 2.976, "c": 10.98}, "sites": [["Ta", "1a", 0, 0, 0], ["Au", "1d", 0.5, 0.5, 0.5], ["Au", "2h", 0.5, 0.5, 0.1779], ["Zn", "2g", 0, 0, 0.3393]], "relaxed_in": "r²SCAN", "starting_structure": "a calculated one from the Alexandria database"}, "values": {"sites": {"Ta": {"Vzz_1e21_V_per_m2": 17.0, "asymmetry": 0.0, "isotope": "181Ta", "quadrupole_coupling_size_MHz": 1303, "highest_NQR_line_MHz": 279}, "Au1": {"Vzz_1e21_V_per_m2": 7.64, "asymmetry": 0.0, "Vzz_axis": "along c", "isotope": "197Au", "quadrupole_coupling_size_MHz": 101, "highest_NQR_line_MHz": 50.5}, "Au2": {"Vzz_1e21_V_per_m2": -3.9, "asymmetry": 0.0, "Vzz_axis": "along c", "isotope": "197Au", "quadrupole_coupling_size_MHz": 51.6, "highest_NQR_line_MHz": 25.8}, "Zn": {"Vzz_1e21_V_per_m2": -0.58, "asymmetry": 0.0, "isotope": "67Zn", "quadrupole_coupling_size_MHz": 1.71, "highest_NQR_line_MHz": 0.512}}}, "ground_state": {"method": "r²SCAN", "program": "dft", "energy_above_hull_meV_per_atom": 36, "magnetic_order": "none"}, "notes_on_the_results": {"notes": ["By Löwdin's projections in the DFT code, Au1's d orbitals hold 9.78 electrons, and dxy + dx²−y² − (dxz + dyz)/2 − dz² is 0.00, with z along the axis of Vzz; Au2's d orbitals hold 9.63 electrons, and dxy + dx²−y² − (dxz + dyz)/2 − dz² is +0.03, with z along the axis of Vzz. These counts move charge from anions to cations, so they compare only between sites with like neighbours, and to about 0.03 electron. A positive imbalance makes Vzz more positive, but uneven p orbitals, which aren't counted, often outweigh it.", "The gradient at Au1 and Au2 is less sure than the known error says. Those of linear gold(I) were 11 to 38% too small, and those of square-planar gold(III) up to 1.9 mm/s off, most of all where the measured one is near zero.", "At Ta and Zn, a coarser mesh of k-points may change the gradient by up to a quarter, or by 0.04 × 10²¹ V/m² where it is small."]}, "run_times": {"this_property": ["r²SCAN single point with electric field gradients (6 atoms, 3,920 k-points): 97 s on 4 vCPUs (Intel Xeon).", "r²SCAN single point with electric field gradients on a coarser k-mesh as a check (6 atoms, 1,800 k-points): 23 s on 4 vCPUs (Intel Xeon).", "r²SCAN single point (6 atoms, 864 k-points): 14 s on 4 vCPUs (AMD EPYC).", "Together these used 8.9 vCPU-minutes."]}}